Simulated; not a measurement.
{"formula": "Hf3Ni4Sb2As2", "space_group": "I-42m", "property": "Bader charges", "method": {"name": "r²SCAN, with Bader's analysis of the density", "program": "our DFT code", "known_error": "In our tests on over 100 crystals, our DFT code's and VASP's mean charges of an element differed by 0.01 e in the median, and by about 0.3 e at most, in perchlorates, where our DFT code's match a calculation with all the electrons."}, "notes": ["A Bader charge is not an oxidation state: in a salt it's usually smaller, and in an alloy it also counts how the atoms share the space.", "Our own script averages the atoms' charges, and gives any maximum of the density on a bond between two like atoms of a non-metal or metalloid to those atoms.", "The values leave out spin–orbit coupling."], "caution": "The crystal's structure or ground state is in some doubt; see the notes after the results.", "structure": {"cell": {"a": 5.969, "c": 11.409}, "sites": [["Hf", "2a", 0, 0, 0], ["Hf", "4d", 0, 0.5, 0.25], ["Ni", "8i", 0.2431, 0.2431, 0.1229], ["Sb", "4e", 0, 0, 0.2647], ["As", "4c", 0, 0.5, 0]], "relaxed_in": "r²SCAN", "starting_structure": "a calculated one from the Open Quantum Materials Database"}, "values": {"mean_charges_e": {"Hf": 1.65, "Ni": -0.61, "Sb": -0.42, "As": -0.82}, "mean_basin_volumes_Å3": {"Hf": 14.0, "Ni": 15.3, "Sb": 25.6, "As": 24.3}}, "ground_state": {"method": "r²SCAN", "program": "our DFT code", "energy_above_hull_meV_per_atom": 49, "magnetic_order": "none"}, "notes_on_the_results": {"notes": ["The remaining notes are on the crystal's structure and ground state.", "Without spin–orbit coupling, a narrow gap in r²SCAN of a compound of Sb, Te, Hg or Tl can be too wide as well as too narrow."]}, "run_times": {"this_property": ["Our DFT code, r²SCAN single point with Bader charges (11 atoms, 200 k-points): 43 s on 4 vCPUs (AMD EPYC)."]}}